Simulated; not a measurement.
{"formula": "Cr2WF8", "space_group": "P-1", "property": "lattice thermal conductivity", "of": {"temperature_K": 600}, "method": {"name": "the phonons' Boltzmann equation with three-phonon, four-phonon and isotope scattering but none by spins, and wave-like tunnelling between branches, on forces from r²SCAN+U", "program": "The DFT code, phono3py 4.13 and FourPhonon 1.3, with our own scripts for the force constants", "known_error": "In our tests near 300 K, some in PBEsol, crystals that were too anharmonic for this method or had imaginary modes came out at 0.3 to 4 times the measured value."}, "notes": ["The crystal is taken as perfectly ordered, and any mixing of its elements on one kind of site, as in a solid solution, would usually lower the conductivity, and greatly if their masses differ widely.", "The forces are those of the antiferromagnetic state that was calculated, at 0 K. Heat that the spins carry is left out, and so is their scattering of phonons. That scattering would lower the lattice's part, above all where the spins are disordered. In our test at 300 K, MnF₂, MnO and MnTe, and NiO and Fe₂O₃ with a U, came out at 0.7 to 1.4 times their measured conductivities, but Cr₂O₃ at 3.4 times.", "An element's sites are numbered in the order in which the structure lists them.", "Wavevectors q are in the reciprocal axes of the conventional cell.", "The values leave out spin–orbit coupling.", "The remaining notes are on the crystal's structure and ground state.", "The gap in r²SCAN+U may be too narrow, but a U on Mo or W can also open a gap in a crystal that is really a metal.", "The magnetic orders were compared without spin–orbit coupling, which is strong on W, and can change which is lowest.", "r²SCAN+U can choose the wrong magnetic order, or give one to a crystal that really has none."], "caution": "Some of these results are doubtful; see the notes after them.", "structure": {"cell": {"a": 4.01, "b": 5.866, "c": 6.536, "alpha": 68.66, "beta": 87.91, "gamma": 88.51}, "sites": [["Cr", "2i", 0.2386, 0.3516, 0.3919], ["W", "1a", 0, 0, 0], ["F", "2i", 0.2319, 0.1049, 0.6984], ["F", "2i", 0.2438, 0.6898, 0.1423], ["F", "2i", 0.2618, 0.6368, 0.6028], ["F", "2i", 0.2535, 0.1806, 0.1366]], "relaxed_in": "r²SCAN+U (U = 1 eV on Cr and 3 eV on W)", "starting_structure": "a calculated one from the Alexandria database"}, "values": {"conductivity_W_per_m_K": null}, "ground_state": {"method": "r²SCAN+U", "program": "dft", "energy_above_hull_meV_per_atom": 191, "magnetic_order": "antiferromagnetic"}, "notes_on_the_results": {"notes": ["The conductivity isn't settled, since at 600 K the calculated widths of its phonons are on average 12.4% of their frequencies, and we trust this perturbation theory only up to 8%. Without four-phonon scattering, whose calculated rates are unsure once they are so high, the mean width would be 8.3%. The fitted force constants give no imaginary phonon.", "The solution itself came to 1.63 W/(m K), as a mean over directions. That and the figures below may be far off, and count as no values. In our tests, crystals that were too anharmonic mostly came out at 0.4 to 0.9 times their measured conductivities, but CuI at 4 times. The force constants were fitted to the forces in 70 randomly displaced supercells, with Born charges found by perturbation theory with PBEsol+U, on the crystal as relaxed in that, with a U of 2.8 eV on Cr and 6.2 eV on W.", "By direction, the solution came to 2.08 W/(m K) along a, 1.06 along b and 1.41 along c, and its principal values are 0.89, 1.90 and 2.10. The lowest lies 24° from b.", "The heat capacity is 3.04 MJ/(m³ K). In displacements as large as classical thermal motion's, the cubic forces are 28% of the harmonic ones. The strongest bonds set that figure, which says little of a loosely held atom. Over all the modes, most of which carry little heat, the phonons' widths are on average 12.4% of their frequencies, and would be 8.3% without four-phonon scattering. Four-phonon collisions make 26% of the scattering of those that carry the heat.", "Half of the heat is carried by phonons below 49 cm⁻¹, and nine tenths below 254, in a spectrum that reaches 635 and whose widest gap runs from 363 to 422. Half is carried by free paths of over 3.7 nm, in modes that hold 1.4% of the heat capacity. Half is carried by phonons that are faster than 2.5 km/s, and half by those that live longer than 1.5 ps. These medians follow whichever modes still carry the heat, so more scattering can raise them. Those figures are of the mean over directions. In the worst one, half of the heat is carried by modes that hold 0.42% of the heat capacity, and the carriers' velocities have a median component that way of 1.8 km/s, and their lifetimes a median of 1.6 ps. In the best, those are 1.9%, 2.1 km/s and 0.80 ps.", "By frequency, in steps of 50 cm⁻¹ from zero, the shares of the heat are 52, 16, 10, 7, 5, 4 and 2%, with 4% above 350. By branch, counted from the lowest at each wavevector, the first 6 carry 23, 25, 17, 2, 2 and 3%, and the other 27 together 28%.", "These are the 8 modes with the largest shares of the heat on this mesh of 819 wavevectors, each with its number of equivalent wavevectors, its frequency, speed and lifetime, and their joint share: branch 3 at q = (0, 1/9, 0), ×2, 31 cm⁻¹, 5.7 km/s, 7.5 ps, 3.1%; branch 2 at q = (0, 1/9, 1/7), ×2, 8 cm⁻¹, 5.4 km/s, 6.9 ps, 2.9%; branch 2 at q = (1/13, 0, 0), ×2, 16 cm⁻¹, 2.4 km/s, 33 ps, 2.4%; branch 2 at q = (0, 1/9, 0), ×2, 15 cm⁻¹, 3.4 km/s, 11 ps, 1.6%; branch 3 at q = (0, 0, 1/7), ×2, 41 cm⁻¹, 5.6 km/s, 3.4 ps, 1.5%; branch 1 at q = (0, 1/9, 1/7), ×2, 6 cm⁻¹, 2.1 km/s, 19 ps, 1.3%; branch 1 at q = (0, 1/9, 0), ×2, 13 cm⁻¹, 2.5 km/s, 16 ps, 1.2%; branch 3 at q = (1/13, 0, 0), ×2, 35 cm⁻¹, 4.7 km/s, 4.2 ps, 1.2%. The modes nearest Γ also stand for the longer waves that the mesh misses, so their shares, and those of the lowest frequencies, depend on the mesh. The four-phonon rates are sampled at random, so the lifetime and share of a mode that is scattered mostly that way can be far off.", "It would be 25% higher without four-phonon scattering, the same with one isotope of each element, and 1% lower by relaxation times, which treat every collision as resisting the flow. Tunnelling between modes gives 40% of it, or 0.65 W/(m K), which is left out of the shares of the heat above. Our own correction for the longest sound waves, which phono3py's mesh samples poorly, gives 7% of the conductivity. In grains of 100 nm, whose walls scatter every phonon, it is 1.53 W/(m K), or 94% as much. That includes 0.66 W/(m K) of tunnelling, which was calculated again with the walls' scattering added to the modes' widths. Of the heat in those grains, tunnelling aside, half is carried below 54 cm⁻¹ and nine tenths below 263, and the lowest three branches carry 61%. With tunnelling, the conductivity within such a grain is 1.98 W/(m K) along a, 1.00 along b and 1.32 along c. Tunnelling isn't calculated again for the mean values without four-phonon scattering and with one isotope of each element, but is held at 0.65 W/(m K).", "By the fitted force constants, the lowest optical mode at Γ is 73 cm⁻¹, with 88% of its kinetic energy on F (36% on F2 and 32% on F4) and 12% on Cr; and the lowest mode of the waves that double the cell, at q = (0, 1/2, 1/2), is 19 cm⁻¹, with 39% of its kinetic energy on W, 33% on F (12% on F3) and 28% on Cr. Under 40 cm⁻¹ the fit can be off by tens of cm⁻¹, and can hide a weak instability. A mode can be low because its atoms are heavy, so these shares needn't show which atom is held most loosely.", "At 600 K its phonons are strongly damped. Heat then also shifts their frequencies, which is left out, and can change the value by a third or more.", "A separate calculation of its harmonic spectrum, by frozen waves, found no imaginary mode at its own wavevectors.", "The remaining notes are on the crystal's structure and ground state.", "The lowest calculated mixture of competing phases rests on the fitted energy of W, with which that metal's compounds are usually off by 0.1 eV for each of its atoms, and seldom by over 0.3. Alloys and other metal-rich compounds of W are left out in r²SCAN+U, and one of them might lower the mixture."]}, "run_times": {"this_property": ["Drawing of randomly displaced supercells: 2 s on 4 vCPUs (AMD EPYC).", "r²SCAN+U single point, 74 runs (spin-polarised): from 38 s (66 atoms, 12 k-points) to 13 min (110 atoms, 16 k-points) on 16 vCPUs, summing to 3.8 h.", "PBEsol+U single point, 4 runs (22 atoms, spin-polarised): from 18 s (3×3×3 k-mesh, light settings) to 34 s (36 k-points) on 4 vCPUs (Intel Xeon), summing to 1.7 min.", "PBEsol+U single point (22 atoms, 150 k-points, spin-polarised): 44 s on 16 vCPUs (Intel Xeon).", "PBEsol+U search for the lowest filling of the orbitals, 2 runs (22 atoms, 8 k-points, spin-polarised, light settings): 13 s to 1.7 min each on 4 vCPUs (Intel Xeon).", "PBEsol+U relaxation (22 atoms, 36 k-points, spin-polarised, 8 steps): 28 s on 16 vCPUs (Intel Xeon).", "PBEsol+U single point with band energies, 2 runs (22 atoms, 150 k-points, spin-polarised): 37 s (bands at 54 k-points) and 50 s (bands at 145 k-points) on 16 vCPUs (Intel Xeon).", "PBEsol+U DFPT permittivity and Born charges with their ground state (22 atoms, 60 k-points, further k-points of its own for the field's response, spin-polarised): 87 s on 16 vCPUs (Intel Xeon).", "phono3py and FourPhonon, phonon Boltzmann transport with three-phonon scattering and randomly sampled four-phonon processes, after a fit of force constants to given forces (11 atoms, 819 three-phonon q-points): 10 min on 16 vCPUs (AMD EPYC).", "Together these used 65 vCPU-hours."]}}